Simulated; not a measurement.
{"formula": "Co2Pd5Pt4", "space_group": "P2/m", "property": "electric field gradients and quadrupole couplings", "method": {"name": "r²SCAN", "program": "our DFT code", "known_error": "These runs use our DFT code's usual PAW data, as the ground state did."}, "notes": ["The gradients are for atoms at rest. Vzz is the tensor's principal value of largest size. A coupling is the size of eQVzz/h, for the isotope's tabulated quadrupole moment Q (Stone, IAEA, INDC(NDS)-0833, 2021). A site's number counts its element's sites in the structure's order.", "Spin–orbit coupling is left out, which can move the gradients at and beside Pt. In our tests it moved some heavy elements' by next to nothing, and Bi's in Bi₂Se₃ by over half.", "The gradients are those of the magnetic state, whose order, uneven filling of the orbitals or slight distortion can give a site a gradient or an asymmetry that the structure's symmetry forbids. Where it makes a site's atoms differ, the largest is given. An NQR line leaves out the hyperfine field of that order, which would split it.", "The remaining notes are on the crystal's structure and ground state.", "r²SCAN puts the magnetic metals Cr, Fe and Co too low in energy beside many of their compounds, so one that has been made can seem unstable, most of all where that element is among its competing phases.", "r²SCAN can give a metal moments that are too large, or that the real one lacks, and can choose the wrong order."], "caution": "Some of these results are doubtful; see the notes after them.", "structure": {"cell": {"a": 6.873, "b": 2.712, "c": 8.708, "beta": 94.68}, "sites": [["Co", "2m", 0.4329, 0, 0.3691], ["Pd", "1a", 0, 0, 0], ["Pd", "2m", 0.0565, 0, 0.3124], ["Pd", "2m", 0.3271, 0, 0.8451], ["Pt", "2n", 0.2469, 0.5, 0.5658], ["Pt", "2n", 0.3179, 0.5, 0.1248]], "relaxed_in": "r²SCAN", "starting_structure": "a calculated one from the Alexandria database"}, "values": {"sites": {"Co": {"Vzz_1e21_V_per_m2": null}, "Pd1": {"Vzz_1e21_V_per_m2": -1.54, "asymmetry": 0.67, "isotope": "105Pd", "quadrupole_coupling_size_MHz": 24.6, "highest_NQR_line_MHz": 6.88}, "Pd2": {"Vzz_1e21_V_per_m2": 1.44, "asymmetry": 0.59, "isotope": "105Pd", "quadrupole_coupling_size_MHz": 23.0, "highest_NQR_line_MHz": 6.51}, "Pd3": {"Vzz_1e21_V_per_m2": 1.6, "asymmetry": 0.58, "isotope": "105Pd", "quadrupole_coupling_size_MHz": 25.5, "highest_NQR_line_MHz": 7.24}, "Pt1": {"Vzz_1e21_V_per_m2": -8.9, "asymmetry": 0.88, "Vzz_axis": "along b (towards a neighbouring Pt)"}, "Pt2": {"Vzz_1e21_V_per_m2": -6.31, "asymmetry": 0.5, "Vzz_axis": "along b (towards a neighbouring Pt)"}}}, "ground_state": {"method": "r²SCAN", "program": "our DFT code", "energy_above_hull_meV_per_atom": 69, "magnetic_order": "ferromagnetic"}, "notes_on_the_results": {"notes": ["In 10²¹ V/m², Vzz comes out as +0.4 (asymmetry 0.72) at Co. That isn't given as a value, since it changes much with the k-points.", "By Löwdin's projections in our DFT code, Pt1's d orbitals hold 9.01 electrons, and dxy + dx²−y² − (dxz + dyz)/2 − dz² is +0.06, with z along the axis of Vzz; Pt2's d orbitals hold 9.02 electrons, and dxy + dx²−y² − (dxz + dyz)/2 − dz² is +0.07, with z along the axis of Vzz. These counts move charge from anions to cations, so they compare only between sites with like neighbours, and to about 0.03 electron. A positive imbalance makes Vzz more positive, but uneven p orbitals, which aren't counted, often outweigh it.", "The gradient at Pd1, Pd2, Pd3, Pt1 and Pt2 is what is left of large parts that cancel. In our repeats of gradients over 0.3 × 10²¹ V/m² that passed our other checks, our DFT code's and VASP's sizes differed by over a quarter at 3 of 36 sites of Pd.", "At Pd1, Pd2 and Pd3, a coarser mesh of k-points may change the gradient by up to a quarter, or by 0.04 × 10²¹ V/m² where it is small.", "We haven't compared a gradient at Pt1 and Pt2 with measurement, so the known error doesn't cover it.", "Where the asymmetry is near 1, Vzz's sign and axis say little."]}, "run_times": {"this_property": ["Our DFT code, r²SCAN single point with electric field gradients (11 atoms, 1,190 k-points, spin-polarised): 84 s on 16 vCPUs (AMD EPYC).", "Our DFT code, r²SCAN single point with electric field gradients on a coarser k-mesh as a check (11 atoms, 504 k-points, spin-polarised): 72 s on 16 vCPUs (Intel Xeon).", "Our DFT code, r²SCAN single point (11 atoms, 504 k-points, spin-polarised): 71 s on 16 vCPUs (AMD EPYC).", "Together these used 61 vCPU-minutes."]}}